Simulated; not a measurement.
{"formula": "Cs2LiAsO4", "space_group": "Cmc2_1", "property": "refractive index and optical absorption", "method": {"name": "r²SCAN by independent particles, moved to HSE06's gap, without excitons, local fields, phonons or spin–orbit coupling", "program": "dft", "known_error": "In our tests on 54 crystals with direct gaps over 1.2 eV, it missed the refractive index measured below the gap by 3% on average, while Abbe numbers were about a quarter too high, and absorption near the edge was often only half the measured."}, "notes": ["The remaining notes are on the crystal's structure and ground state.", "The gap in r²SCAN is typically 20 to 30% too narrow, by our tests."], "values": {"refractive_index_at_long_wavelengths": 1.67, "electronic_permittivity": 2.79, "refractive_index_at_589_nm": 1.69, "birefringence_at_long_wavelengths": 0.002, "birefringence_at_589_nm": 0.002, "abbe_number": 55, "onset_of_direct_absorption_at_1_per_μm_eV": 6.5, "onset_above_band_gap_eV": 0.68, "onset_of_direct_absorption_at_10_per_μm_eV": 7.05, "direct_absorption_at_589_nm_per_μm": 0, "efficiency_of_an_ideal_solar_cell_0.5_μm_thick_by_direct_absorption_percent": 0.0}, "structure": {"cell": {"a": 5.979, "b": 12.261, "c": 8.201}, "sites": [["Cs", "4a", 0, 0.0664, 0], ["Cs", "4a", 0, 0.3953, 0.1466], ["Li", "4a", 0, 0.2067, 0.4165], ["As", "4a", 0, 0.3017, 0.7023], ["O", "4a", 0, 0.1658, 0.6586], ["O", "4a", 0, 0.3619, 0.5152], ["O", "8b", 0.2321, 0.3383, 0.8073]], "relaxed_in": "r²SCAN", "starting_structure": "a measured one from the Crystallography Open Database"}, "ground_state": {"method": "r²SCAN", "program": "dft", "energy_above_hull_meV_per_atom": 0, "magnetic_order": "none"}, "notes_on_the_results": {"notes": ["Every transition is moved up by 1.04 eV, which makes the least direct gap 5.83 eV, as in HSE06. That is also its band gap, to within 0.02 eV.", "The transition across r²SCAN's least direct gap, at Γ, is forbidden or nearly so: its Kane energy 2|p|²/m is under 0.01 eV. The first transition at that point whose mean Kane energy is 1 eV or more lies 0.64 eV higher.", "Direct absorption that is under 1 per μm, but can still matter in a thick piece, begins at the least direct gap of 5.83 eV.", "Some polarisation reaches 1 per μm at 6.47 eV, and at 6.62 eV all of them do, a spread of 0.15 eV. By axis, it is first reached at 6.53 eV along a, 6.62 eV along b and 6.47 eV along c.", "Up to 13 eV, the mean ε₂, smoothed, has peaks of 3.9 at 8.1 eV and 2.6 at 11.9 eV.", "The onsets share the error of HSE06's gap. In our tests on crystals other than halides to which it gave 4 to 6 eV, HSE06 missed 14 measured band gaps by 0.4 eV on average, nearly always too narrow, and 28 edges of absorption by as much, either way."]}, "run_times": {"this_property": ["HSE06 single point (16 atoms, 32 k-points): 15 s on 16 vCPUs (AMD EPYC).", "r²SCAN single point with independent-particle optics, 2 runs (16 atoms, 72 k-points): 27 s (1 k-point for the optics, 36 empty bands) and 4.3 min (59 empty bands) on 4 vCPUs (AMD EPYC).", "Together these used 23 vCPU-minutes."]}}